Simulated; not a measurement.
{"formula": "C4H12N6O3", "space_group": "P-1", "property": "effective masses", "method": {"name": "r²SCAN+rVV10 without spin–orbit coupling or phonons, as the bare bands' conductivity masses, averaged over each edge's carriers at 300 K", "program": "The DFT code and BoltzTraP2 26.3.1"}, "notes": ["A carrier's mass is the harmonic mean over directions.", "The distance to the next band is the least at one k-point, among the states within 0.1 eV of the edge.", "A density-of-states mass gives the effective density of states at 300 K, and can lie under the conductivity mass where a band isn't parabolic.", "Values are capped at 50 mₑ. A heavier mass is only rough, and the interpolation's noise can make it far too light.", "Coordinates of k are in the reciprocal axes of the conventional cell.", "The remaining notes are on the crystal's structure and ground state.", "In a crystal of molecules, the gap in r²SCAN+rVV10 was typically 35 to 45% narrower than by G₀W₀ in our tests."], "values": {"electron_mass_mₑ": 17, "electron_masses_by_direction_mₑ": {"at 14° from b": 8.6, "at 15° from a": 22, "at 11° from the normal to the ab plane": "over 50"}, "electron_density_of_states_mass_mₑ": 13, "effective_density_of_conduction_states_at_300_K_per_cm3": 1.2e+21, "conduction_bottom_at": "zone-boundary point k = (0.5, 0.5, 0.5)", "distance_to_the_next_conduction_band_eV": 0.0, "hole_mass_mₑ": 5.1, "hole_masses_by_direction_mₑ": {"at 10° from [011]": 3.0, "at 16° from [1−10]": 6.3, "at 14° from [11−1]": 11}, "hole_density_of_states_mass_mₑ": 4.9, "effective_density_of_valence_states_at_300_K_per_cm3": 2.7e+20, "valence_top_at": "zone-boundary point k = (0.5, 0, 0.5)", "distance_to_the_next_valence_band_eV": 0.09}, "structure": {"cell": {"a": 6.997, "b": 7.465, "c": 8.686, "alpha": 77.51, "beta": 73.39, "gamma": 85.83}, "sites": [["C", "2i", 0.1167, 0.3915, 0.2809], ["C", "2i", 0.2544, 0.5573, 0.9943], ["C", "2i", 0.3185, 0.6645, 0.2194], ["C", "2i", 0.3367, 0.7546, 0.4565], ["H", "2i", -0.0393, 0.4237, 0.2836], ["H", "2i", 0.133, 0.3791, 0.4035], ["H", "2i", 0.1381, 0.6506, 0.9614], ["H", "2i", 0.1339, 0.9215, 0.3687], ["H", "2i", 0.158, 0.262, 0.2399], ["H", "2i", 0.2111, 0.9952, 0.519], ["H", "2i", 0.2368, 0.423, 0.9705], ["H", "2i", 0.3372, 0.8659, 0.0102], ["H", "2i", 0.3999, 0.6107, 0.9191], ["H", "2i", 0.4114, 0.8134, 0.6488], ["H", "2i", 0.4628, 0.9059, 0.1466], ["H", "2i", 0.5167, 0.6071, 0.5866], ["O", "2i", 0.1035, 0.1384, 0.6861], ["O", "2i", 0.1235, 0.1687, 0.924], ["O", "2i", 0.3262, 0.9833, 0.7927], ["N", "2i", 0.1818, 0.0983, 0.8024], ["N", "2i", 0.2295, 0.9105, 0.4383], ["N", "2i", 0.2441, 0.5359, 0.1669], ["N", "2i", 0.3456, 0.6248, 0.3699], ["N", "2i", 0.384, 0.8202, 0.1126], ["N", "2i", 0.4329, 0.7245, 0.5719]], "relaxed_in": "r²SCAN+rVV10", "starting_structure": "a measured one from the Crystallography Open Database"}, "ground_state": {"method": "r²SCAN+rVV10", "program": "dft", "energy_above_hull_meV_per_atom": 258, "magnetic_order": "none"}, "notes_on_the_results": {"notes": ["Electrons, whose edge lies at the zone-boundary point k = (0.5, 0.5, 0.5): 8.64 mₑ at 14° from b, 22.2 at 15° from a and 91 at 11° from the normal to the ab plane, with a harmonic mean of 17.5. Their density-of-states mass, with all bands and valleys, is 13.3 mₑ. At the edge's own wavevector, the next band lies 0.05 eV higher. Among the states within 0.1 eV of the edge, that vertical distance falls to zero.", "The remaining notes are on the crystal's structure and ground state.", "Its volume ends 6% smaller than in the measured structure from which it began. The calculation leaves out thermal and zero-point expansion."], "on_the_method": {"known_error": "We have no test on crystals of molecules or on bands as narrow as its electrons' and holes', whose masses depend strongly on the functional, and whose real carriers often hop as small polarons."}}, "run_times": {"this_property": ["r²SCAN+rVV10 single point with band energies, 5 runs (50 atoms, 32 k-points): from 7 s (bands at 1 k-point) to 67 s (bands at 320 k-points) on 16 vCPUs, summing to 2.2 min.", "BoltzTraP2, band interpolation and Boltzmann transport (50 atoms, 6 bands, 321 irreducible k-points): 3 s on 4 vCPUs (AMD EPYC).", "Together these used 36 vCPU-minutes."]}}